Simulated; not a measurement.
{"formula": "LaZn3As3", "space_group": "Pnma", "property": "lattice thermal conductivity", "of": {"temperature_K": 300}, "method": {"name": "the phonons' Boltzmann equation with three-phonon, four-phonon and isotope scattering, and wave-like tunnelling between branches, on forces from r²SCAN", "program": "The DFT code, phono3py 4.13 and FourPhonon 1.3, with our own scripts for the force constants", "known_error": "In our test of r²SCAN near 300 K on 44 crystals that are bonded in three dimensions, it lay typically 13% above single crystals' measured values and 50% above polycrystals', and one in ten was off by a factor of 2."}, "notes": ["The conductivity is a mean over directions, for the perfect lattice as it is at 0 K, whether or not that survives to this temperature.", "The force constants were fitted to the forces in 50 randomly displaced supercells, with Born charges found by perturbation theory with r²SCAN.", "The strongest bonds set the cubic forces' share, which says little of a loosely held atom.", "The carriers' medians are weighted by the heat that each mode carries, and that of the free path needn't be the product of the other two. These medians follow whichever modes still carry the heat, so more scattering can raise them.", "The carriers' speed along a direction is only its part that way, and the figures that name no direction are of the mean.", "Branches are counted from the lowest at each wavevector.", "The phonons' mesh has 195 wavevectors, and a listed mode's share of the heat is that of all its equivalent wavevectors together. The modes nearest Γ also stand for the longer waves that the mesh misses, so their shares, and those of the lowest frequencies, depend on the mesh.", "Tunnelling between branches is in the conductivity, and is left out of the shares of the heat and of the medians.", "An element's sites are numbered in the order in which the structure lists them.", "Wavevectors q are in the reciprocal axes of the conventional cell."], "caution": "The crystal's structure or ground state is in some doubt; see the notes after the results.", "structure": {"cell": {"a": 12.613, "b": 4.1, "c": 11.563}, "sites": [["La", "4c", 0.1622, 0.25, 0.0602], ["Zn", "4c", 0.0511, 0.25, 0.7655], ["Zn", "4c", 0.2211, 0.25, 0.3485], ["Zn", "4c", 0.4339, 0.25, 0.9643], ["As", "4c", 0.138, 0.25, 0.5664], ["As", "4c", 0.3543, 0.25, 0.7634], ["As", "4c", 0.4139, 0.25, 0.382]], "relaxed_in": "r²SCAN", "starting_structure": "a measured one from the Crystallography Open Database"}, "values": {"conductivity_W_per_m_K": 1.8, "conductivity_by_axis_W_per_m_K": {"a": 1.2, "b": 2.8, "c": 1.6}, "isotopically_pure_conductivity_W_per_m_K": 1.9, "conductivity_in_100_nm_grains_W_per_m_K": 1.3, "conductivity_by_axis_within_one_100_nm_grain_W_per_m_K": {"a": 0.91, "b": 2.1, "c": 1.0}, "frequency_below_which_heat_is_carried_in_100_nm_grains_cm-1": {"50%": 46, "90%": 108}, "percent_of_heat_by_the_lowest_three_branches_in_100_nm_grains": 47, "lattice_thermal_diffusivity_mm2_per_s": 0.99, "isochoric_heat_capacity_MJ_per_m3_K": 1.86, "heat_carriers": {"median_free_path_nm": 30, "median_speed_km_per_s": 2.1, "median_lifetime_ps": 12, "percent_of_heat_capacity_that_carries_half_the_heat": 0.57}, "heat_carriers_along_the_best_direction": {"median_speed_km_per_s": 1.6, "median_lifetime_ps": 8.6, "percent_of_heat_capacity_that_carries_half_the_heat": 0.61}, "heat_carriers_along_the_worst_direction": {"median_speed_km_per_s": 1.7, "median_lifetime_ps": 10, "percent_of_heat_capacity_that_carries_half_the_heat": 0.22}, "frequency_below_which_heat_is_carried_cm-1": {"50%": 38, "90%": 96}, "percent_of_heat_by_frequency_cm-1": {"0 to 20": 18, "20 to 40": 40, "40 to 60": 18, "60 to 80": 9, "80 to 100": 7, "100 to 120": 4, "over 120": 5}, "percent_of_heat_by_branch": {"1": 23, "2": 22, "3": 15, "4": 2, "5": 4, "6": 2, "7 to 84": 31}, "modes_that_carry_the_most_heat": [{"branch": 3, "at": "q = (0, 1/13, 0)", "equivalent_wavevectors": 2, "frequency_cm-1": 31, "speed_km_per_s": 4.9, "lifetime_ps": 36, "percent_of_heat": 6.0}, {"branch": 1, "at": "q = (0, 0, 1/5)", "equivalent_wavevectors": 2, "frequency_cm-1": 13, "speed_km_per_s": 2.2, "lifetime_ps": 120, "percent_of_heat": 3.6}, {"branch": 3, "at": "q = (0, 0, 1/5)", "equivalent_wavevectors": 2, "frequency_cm-1": 23, "speed_km_per_s": 3.9, "lifetime_ps": 36, "percent_of_heat": 3.4}, {"branch": 3, "at": "q = (0, 1/13, 1/5)", "equivalent_wavevectors": 4, "frequency_cm-1": 39, "speed_km_per_s": 4.4, "lifetime_ps": 14, "percent_of_heat": 3.3}, {"branch": 2, "at": "q = (0, 0, 1/5)", "equivalent_wavevectors": 2, "frequency_cm-1": 15, "speed_km_per_s": 2.6, "lifetime_ps": 73, "percent_of_heat": 3.0}, {"branch": 2, "at": "q = (0, 1/13, 0)", "equivalent_wavevectors": 2, "frequency_cm-1": 17, "speed_km_per_s": 2.6, "lifetime_ps": 58, "percent_of_heat": 2.8}, {"branch": 1, "at": "q = (1/3, 0, 0)", "equivalent_wavevectors": 2, "frequency_cm-1": 19, "speed_km_per_s": 1.9, "lifetime_ps": 60, "percent_of_heat": 2.5}, {"branch": 2, "at": "q = (0, 1/13, 1/5)", "equivalent_wavevectors": 4, "frequency_cm-1": 20, "speed_km_per_s": 2.2, "lifetime_ps": 39, "percent_of_heat": 2.4}], "heat_capacity_weighted_anharmonic_linewidth_percent_of_frequency": 2.7, "cubic_forces_at_classical_thermal_displacements_percent_of_harmonic": 23, "four_phonon_percent_of_heat_carrying_phonons_scattering": 8, "tunnelling_percent_of_conductivity": 13}, "ground_state": {"method": "r²SCAN", "program": "dft", "energy_above_hull_meV_per_atom": 0, "magnetic_order": "none"}, "notes_on_the_results": {"notes": ["The conductivity would be 8% higher without four-phonon scattering, and 1% lower in the relaxation-time approximation.", "Our own correction for the longest sound waves, which phono3py's mesh samples poorly, gives 14% of the conductivity.", "The grains' walls are taken to scatter every phonon. The conductivity in grains includes 0.24 W/(m K) of tunnelling, which was calculated again with the walls' scattering added to the modes' widths. The values by axis within one grain include tunnelling.", "Tunnelling isn't calculated again for the mean values without four-phonon scattering and with one isotope of each element, but is held at 0.23 W/(m K).", "By the fitted force constants, the lowest optical mode at Γ is 40 cm⁻¹, moving the atoms mostly along c, with 36% of its kinetic energy on Zn (17% on Zn2), 33% on La and 31% on As (11% on As1 and 11% on As2); and the lowest mode of the waves that double the cell, at q = (1/2, 0, 0), is 27 cm⁻¹, moving the atoms mostly along c, with 37% of its kinetic energy on As (13% on As3 and 12% on As2), 36% on Zn (13% on Zn2 and 12% on Zn1) and 27% on La. Under 40 cm⁻¹ the fit can be off by tens of cm⁻¹, and can hide a weak instability. A mode can be low because its atoms are heavy, so these shares needn't show which atom is held most loosely.", "A separate calculation of its harmonic spectrum, by frozen waves, found no imaginary mode at its own wavevectors.", "The remaining notes are on the crystal's structure and ground state.", "In r²SCAN, a gap as narrow as this crystal's is often half the real one, or less."]}, "run_times": {"this_property": ["Drawing of randomly displaced supercells: 2 s on 4 vCPUs (AMD EPYC).", "r²SCAN single point, 54 runs: from 31 s (84 atoms, 2×2×2 k-mesh) to 4.2 min (140 atoms, 18 k-points) on 16 vCPUs, summing to 93 min.", "r²SCAN DFPT permittivity and Born charges with their ground state (28 atoms, 84 k-points, 336-point k-mesh for the density and further k-points of its own for the field's response): 4.8 min on 16 vCPUs (Intel Xeon).", "phono3py and FourPhonon, phonon Boltzmann transport with three-phonon scattering and randomly sampled four-phonon processes, after a fit of force constants to given forces (28 atoms, 195 three-phonon q-points): 7.0 min on 16 vCPUs (AMD EPYC).", "Together these used 28 vCPU-hours."]}}